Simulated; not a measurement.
{"material": "amorphous Hf₀.₆Al₀.₄O₁.₃₁N₀.₃₃ on 4H-SiC", "family": "amorphous insulators on GaN and silicon carbide", "design": {"channel": "4H-SiC", "host": "Hf", "guest": "Al", "share": 0.4, "nitrogen": 0.2}, "what": "one periodic stack of amorphous Hf₀.₆Al₀.₄O₁.₃₁N₀.₃₃ and 4H-SiC(0001), with two interfaces", "formula": "Al16Hf24C120H24N16O60Si120", "method": "Quenched from the melt with the learned potential PET-MAD, and partly relaxed in r²SCAN with the channel's inner planes held. The barriers use this stack's line-up, HSE06 edges for the channel, and dielectric-dependent PBE0 edges for the vibrating glass. The channel is two mirrored halves, whose backs are capped with hydrogen and face each other across a gap.", "check_against_measurements": {"summary": "Barriers for holes were compared with 18 photoemission values from three groups, mostly of simple oxides on GaN. A change of insulator within one group's values was 0.63 eV off, against 1.03 eV for predicting no change, but among the metal oxides alone it was hardly better than predicting no change. Barriers for electrons failed the same check (1.6 eV off, no better than no change), and oxynitrides, the interface's own dipole and the other properties are unchecked.", "properties": {"barrier for holes": {"bar": "missed, with an error in a change of 0.63 eV, where 0.5 was allowed and predicting no change gives 1.03", "least_change_taken_as_resolved": "0.65 eV"}}, "failed": {"barrier for electrons": "an error in a change of 1.63 eV, against a bar of 0.50 and 1.60 for predicting no change"}}, "known_limit": "Against 12 measured cases on GaN and SiC, ten of this method's conduction edges were within about 0.8 eV, as often high as low. MgO's was about 3 eV too low, and that of an oxide of Al and Ti 1.5 eV too high. So a change in the barrier for electrons between insulators was no better than predicting none.", "caveats": ["By our own rule, a cell is partly crystallised if its cations' strongest Bragg peak is over half a perfect crystal's. Glassy ones have 0.15 to 0.4 of it, and some lie between.", "The hybrid's gaps of these glasses can miss those of real films by about 2 eV either way. Silica's is 9.9 eV against a measured 8.9 (Afanas'ev and Stesmans, 2000), and MgO's barriers on GaN are 2.3 eV for holes and 0.1 for electrons, against a measured 1.2 and 2.8 (Supardan and colleagues, 2019)."], "against_photoemission": "This very pair wasn't compared. In the check's Al₂Hf₂O₇ on 4H-SiC, the insulator's conduction edge over the channel's valence edge is 0.24 eV below one group's measured value, and the barrier for holes is 1.01 eV above one group's measured value. Nitrogen moves the valence edge, and this design may miss by another amount.", "quench_ps": 13.8, "partly_crystallised": false, "strongest_bragg_peak_of_the_cations": 0.231, "barriers_ev": {"electrons": 0.778, "holes": 1.15}, "r2scan_gap_at_one_k_point_ev": 2.895, "largest_force_left_ev_angstrom": 0.087, "structure_from_learned_potential": {"lattice_angstrom": [[9.228, 5.328, 0.0], [-9.228, 5.328, 0.0], [0.0, 0.0, 43.576]], "sites_fractional": [["Si", 0.9951, 0.4966, 0.6287], ["Si", 0.1639, 0.8327, 0.6276], ["Si", 0.9977, 0.9937, 0.6292], ["Si", 0.1626, 0.3288, 0.6295], ["Si", 0.3297, 0.6644, 0.6309], ["Si", 0.3318, 0.1667, 0.6292], ["Si", 0.4966, 0.4986, 0.6305], ["Si", 0.6644, 0.8301, 0.6291], ["Si", 0.4961, 0.9951, 0.6254], ["Si", 0.6614, 0.3256, 0.6307], ["Si", 0.831, 0.6627, 0.6294], ["Si", 0.8261, 0.1626, 0.629], ["C", 0.1646, 0.6648, 0.6152], ["C", 0.33, 0.9993, 0.6137], ["C", 0.1631, 0.1634, 0.6151], ["C", 0.329, 0.4977, 0.6157], ["C", 0.4955, 0.8269, 0.6141], ["C", 0.499, 0.3332, 0.6156], ["C", 0.6645, 0.6629, 0.615], ["C", 0.8324, 0.9986, 0.6151], ["C", 0.6633, 0.1633, 0.6136], ["C", 0.828, 0.4945, 0.6154], ["C", 0.9971, 0.8294, 0.6141], ["C", 0.9958, 0.3292, 0.6153], ["Si", 0.1668, 0.6663, 0.5713], ["Si", 0.3325, 0.0002, 0.5706], ["Si", 0.1659, 0.1663, 0.5714], ["Si", 0.3327, 0.5, 0.5717], ["Si", 0.4988, 0.8312, 0.5709], ["Si", 0.5003, 0.3339, 0.5718], ["Si", 0.6661, 0.6656, 0.5716], ["Si", 0.8333, 0.9999, 0.5714], ["Si", 0.6666, 0.1666, 0.5707], ["Si", 0.8318, 0.4988, 0.5716], ["Si", 0.9993, 0.8327, 0.5709], ["Si", 0.9992, 0.3323, 0.5714], ["C", 0.1667, 0.5, 0.5568], ["C", 0.3333, 0.8333, 0.5568], ["C", 0.1667, 1.0, 0.5568], ["C", 0.3333, 0.3333, 0.5568], ["C", 0.5, 0.6667, 0.5568], ["C", 0.5, 0.1667, 0.5568], ["C", 0.6667, 0.5, 0.5568], ["C", 0.8333, 0.8333, 0.5568], ["C", 0.6667, 1.0, 0.5568], ["C", 0.8333, 0.3333, 0.5568], ["C", 0.0, 0.6667, 0.5568], ["C", 0.0, 0.1667, 0.5568], ["Si", 0.1667, 0.5, 0.5133], ["Si", 0.3333, 0.8333, 0.5133], ["Si", 0.1667, 1.0, 0.5133], ["Si", 0.3333, 0.3333, 0.5133], ["Si", 0.5, 0.6667, 0.5133], ["Si", 0.5, 0.1667, 0.5133], ["Si", 0.6667, 0.5, 0.5133], ["Si", 0.8333, 0.8333, 0.5133], ["Si", 0.6667, 1.0, 0.5133], ["Si", 0.8333, 0.3333, 0.5133], ["Si", 0.0, 0.6667, 0.5133], ["Si", 0.0, 0.1667, 0.5133], ["C", 0.1667, 0.6667, 0.4988], ["C", 0.3333, 0.0, 0.4988], ["C", 0.1667, 0.1667, 0.4988], ["C", 0.3333, 0.5, 0.4988], ["C", 0.5, 0.8333, 0.4988], ["C", 0.5, 0.3333, 0.4988], ["C", 0.6667, 0.6667, 0.4988], ["C", 0.8333, 0.0, 0.4988], ["C", 0.6667, 0.1667, 0.4988], ["C", 0.8333, 0.5, 0.4988], ["C", 0.0, 0.8333, 0.4988], ["C", 0.0, 0.3333, 0.4988], ["Si", 0.1667, 0.6667, 0.4555], ["Si", 0.3333, 0.0, 0.4555], ["Si", 0.1667, 0.1667, 0.4555], ["Si", 0.3333, 0.5, 0.4555], ["Si", 0.5, 0.8333, 0.4555], ["Si", 0.5, 0.3333, 0.4555], ["Si", 0.6667, 0.6667, 0.4555], ["Si", 0.8333, 0.0, 0.4555], ["Si", 0.6667, 0.1667, 0.4555], ["Si", 0.8333, 0.5, 0.4555], ["Si", 0.0, 0.8333, 0.4555], ["Si", 0.0, 0.3333, 0.4555], ["C", 1.0, 0.5, 0.4412], ["C", 0.1667, 0.8333, 0.4412], ["C", 0.0, 0.0, 0.4412], ["C", 0.1667, 0.3333, 0.4412], ["C", 0.3333, 0.6667, 0.4412], ["C", 0.3333, 0.1667, 0.4412], ["C", 0.5, 0.5, 0.4412], ["C", 0.6667, 0.8333, 0.4412], ["C", 0.5, 1.0, 0.4412], ["C", 0.6667, 0.3333, 0.4412], ["C", 0.8333, 0.6667, 0.4412], ["C", 0.8333, 0.1667, 0.4412], ["Si", 1.0, 0.5, 0.3978], ["Si", 0.1667, 0.8333, 0.3978], ["Si", 0.0, 0.0, 0.3978], ["Si", 0.1667, 0.3333, 0.3978], ["Si", 0.3333, 0.6667, 0.3978], ["Si", 0.3333, 0.1667, 0.3978], ["Si", 0.5, 0.5, 0.3978], ["Si", 0.6667, 0.8333, 0.3978], ["Si", 0.5, 1.0, 0.3978], ["Si", 0.6667, 0.3333, 0.3978], ["Si", 0.8333, 0.6667, 0.3978], ["Si", 0.8333, 0.1667, 0.3978], ["C", 0.1667, 0.6667, 0.3833], ["C", 0.3333, 0.0, 0.3833], ["C", 0.1667, 0.1667, 0.3833], ["C", 0.3333, 0.5, 0.3833], ["C", 0.5, 0.8333, 0.3833], ["C", 0.5, 0.3333, 0.3833], ["C", 0.6667, 0.6667, 0.3833], ["C", 0.8333, 0.0, 0.3833], ["C", 0.6667, 0.1667, 0.3833], ["C", 0.8333, 0.5, 0.3833], ["C", 0.0, 0.8333, 0.3833], ["C", 0.0, 0.3333, 0.3833], ["H", 0.1667, 0.6667, 0.3587], ["H", 0.3333, 0.0, 0.3587], ["H", 0.1667, 0.1667, 0.3587], ["H", 0.3333, 0.5, 0.3587], ["H", 0.5, 0.8333, 0.3587], ["H", 0.5, 0.3333, 0.3587], ["H", 0.6667, 0.6667, 0.3587], ["H", 0.8333, 0.0, 0.3587], ["H", 0.6667, 0.1667, 0.3587], ["H", 0.8333, 0.5, 0.3587], ["H", 0.0, 0.8333, 0.3587], ["H", 0.0, 0.3333, 0.3587], ["Si", 0.002, 0.5057, 0.9989], ["Si", 0.1666, 0.8355, 0.0006], ["Si", 0.003, 0.0069, 0.9999], ["Si", 0.1713, 0.341, 0.0003], ["Si", 0.3417, 0.6776, 0.0007], ["Si", 0.3339, 0.1684, 0.0009], ["Si", 0.5043, 0.5043, 0.0004], ["Si", 0.6714, 0.8432, 0.999], ["Si", 0.5026, 0.0056, 0.9994], ["Si", 0.6676, 0.3405, 0.0012], ["Si", 0.8377, 0.6718, 0.999], ["Si", 0.8378, 0.1701, 0.9991], ["C", 0.17, 0.6702, 0.014], ["C", 0.3346, 0.0026, 0.0146], ["C", 0.1693, 0.1723, 0.0143], ["C", 0.3378, 0.5071, 0.0143], ["C", 0.5059, 0.8416, 0.0147], ["C", 0.4997, 0.336, 0.0149], ["C", 0.6702, 0.6733, 0.0131], ["C", 0.8369, 0.0043, 0.0147], ["C", 0.6698, 0.1727, 0.0139], ["C", 0.8357, 0.5049, 0.0145], ["C", 0.002, 0.8388, 0.0141], ["C", 0.0033, 0.3389, 0.0135], ["Si", 0.1671, 0.667, 0.0576], ["Si", 0.3337, 0.0003, 0.0579], ["Si", 0.1668, 0.1675, 0.0579], ["Si", 0.334, 0.5013, 0.0578], ["Si", 0.5013, 0.835, 0.0579], ["Si", 0.4999, 0.3336, 0.0581], ["Si", 0.6675, 0.6682, 0.0572], ["Si", 0.8337, 0.0004, 0.0577], ["Si", 0.6673, 0.1676, 0.0575], ["Si", 0.8338, 0.5007, 0.0577], ["Si", 1.0, 0.8342, 0.0576], ["Si", 0.0003, 0.3343, 0.0573], ["C", 0.1667, 0.5, 0.0721], ["C", 0.3333, 0.8333, 0.0721], ["C", 0.1667, 1.0, 0.0721], ["C", 0.3333, 0.3333, 0.0721], ["C", 0.5, 0.6667, 0.0721], ["C", 0.5, 0.1667, 0.0721], ["C", 0.6667, 0.5, 0.0721], ["C", 0.8333, 0.8333, 0.0721], ["C", 0.6667, 1.0, 0.0721], ["C", 0.8333, 0.3333, 0.0721], ["C", 0.0, 0.6667, 0.0721], ["C", 0.0, 0.1667, 0.0721], ["Si", 0.1667, 0.5, 0.1156], ["Si", 0.3333, 0.8333, 0.1156], ["Si", 0.1667, 1.0, 0.1156], ["Si", 0.3333, 0.3333, 0.1156], ["Si", 0.5, 0.6667, 0.1156], ["Si", 0.5, 0.1667, 0.1156], ["Si", 0.6667, 0.5, 0.1156], ["Si", 0.8333, 0.8333, 0.1156], ["Si", 0.6667, 1.0, 0.1156], ["Si", 0.8333, 0.3333, 0.1156], ["Si", 0.0, 0.6667, 0.1156], ["Si", 0.0, 0.1667, 0.1156], ["C", 0.1667, 0.6667, 0.13], ["C", 0.3333, 0.0, 0.13], ["C", 0.1667, 0.1667, 0.13], ["C", 0.3333, 0.5, 0.13], ["C", 0.5, 0.8333, 0.13], ["C", 0.5, 0.3333, 0.13], ["C", 0.6667, 0.6667, 0.13], ["C", 0.8333, 0.0, 0.13], ["C", 0.6667, 0.1667, 0.13], ["C", 0.8333, 0.5, 0.13], ["C", 0.0, 0.8333, 0.13], ["C", 0.0, 0.3333, 0.13], ["Si", 0.1667, 0.6667, 0.1734], ["Si", 0.3333, 0.0, 0.1734], ["Si", 0.1667, 0.1667, 0.1734], ["Si", 0.3333, 0.5, 0.1734], ["Si", 0.5, 0.8333, 0.1734], ["Si", 0.5, 0.3333, 0.1734], ["Si", 0.6667, 0.6667, 0.1734], ["Si", 0.8333, 0.0, 0.1734], ["Si", 0.6667, 0.1667, 0.1734], ["Si", 0.8333, 0.5, 0.1734], ["Si", 0.0, 0.8333, 0.1734], ["Si", 0.0, 0.3333, 0.1734], ["C", 1.0, 0.5, 0.1877], ["C", 0.1667, 0.8333, 0.1877], ["C", 0.0, 0.0, 0.1877], ["C", 0.1667, 0.3333, 0.1877], ["C", 0.3333, 0.6667, 0.1877], ["C", 0.3333, 0.1667, 0.1877], ["C", 0.5, 0.5, 0.1877], ["C", 0.6667, 0.8333, 0.1877], ["C", 0.5, 1.0, 0.1877], ["C", 0.6667, 0.3333, 0.1877], ["C", 0.8333, 0.6667, 0.1877], ["C", 0.8333, 0.1667, 0.1877], ["Si", 1.0, 0.5, 0.2311], ["Si", 0.1667, 0.8333, 0.2311], ["Si", 0.0, 0.0, 0.2311], ["Si", 0.1667, 0.3333, 0.2311], ["Si", 0.3333, 0.6667, 0.2311], ["Si", 0.3333, 0.1667, 0.2311], ["Si", 0.5, 0.5, 0.2311], ["Si", 0.6667, 0.8333, 0.2311], ["Si", 0.5, 1.0, 0.2311], ["Si", 0.6667, 0.3333, 0.2311], ["Si", 0.8333, 0.6667, 0.2311], ["Si", 0.8333, 0.1667, 0.2311], ["C", 0.1667, 0.6667, 0.2456], ["C", 0.3333, 0.0, 0.2456], ["C", 0.1667, 0.1667, 0.2456], ["C", 0.3333, 0.5, 0.2456], ["C", 0.5, 0.8333, 0.2456], ["C", 0.5, 0.3333, 0.2456], ["C", 0.6667, 0.6667, 0.2456], ["C", 0.8333, 0.0, 0.2456], ["C", 0.6667, 0.1667, 0.2456], ["C", 0.8333, 0.5, 0.2456], ["C", 0.0, 0.8333, 0.2456], ["C", 0.0, 0.3333, 0.2456], ["H", 0.1667, 0.6667, 0.2702], ["H", 0.3333, 0.0, 0.2702], ["H", 0.1667, 0.1667, 0.2702], ["H", 0.3333, 0.5, 0.2702], ["H", 0.5, 0.8333, 0.2702], ["H", 0.5, 0.3333, 0.2702], ["H", 0.6667, 0.6667, 0.2702], ["H", 0.8333, 0.0, 0.2702], ["H", 0.6667, 0.1667, 0.2702], ["H", 0.8333, 0.5, 0.2702], ["H", 0.0, 0.8333, 0.2702], ["H", 0.0, 0.3333, 0.2702], ["Al", 0.5138, 0.6715, 0.686], ["Hf", 0.1363, 0.4787, 0.6941], ["Hf", 0.0039, 0.3441, 0.8901], ["O", 0.8921, 0.8855, 0.7234], ["Al", 0.8484, 0.006, 0.9391], ["O", 0.6868, 0.2534, 0.7358], ["Hf", 0.9205, 0.2401, 0.8187], ["Hf", 0.3104, 0.9723, 0.9355], ["Al", 0.3866, 0.4974, 0.7944], ["O", 0.2016, 0.8065, 0.7813], ["O", 0.0057, 0.0251, 0.9618], ["O", 0.1005, 0.0187, 0.7836], ["O", 0.1627, 0.3305, 0.668], ["O", 0.8594, 0.0061, 0.7717], ["O", 0.0443, 0.6765, 0.892], ["N", 0.199, 0.0337, 0.9043], ["Hf", 0.9862, 0.7974, 0.6978], ["O", 0.7602, 0.9486, 0.8656], ["O", 0.6555, 0.3447, 0.9627], ["O", 0.3678, 0.6938, 0.963], ["O", 0.6964, 0.5336, 0.9115], ["O", 0.9923, 0.9756, 0.6671], ["O", 0.3305, 0.175, 0.6662], ["N", 0.6971, 0.0133, 0.7247], ["Hf", 0.2802, 0.9653, 0.7467], ["O", 0.3499, 0.5442, 0.8319], ["Hf", 0.3918, 0.4457, 0.8663], ["O", 0.2849, 0.0304, 0.8317], ["Hf", 0.3544, 0.1449, 0.8704], ["O", 0.7412, 0.8168, 0.8098], ["O", 0.516, 0.354, 0.8552], ["O", 0.5011, 0.8632, 0.7816], ["O", 0.1897, 0.3511, 0.9622], ["Hf", 0.2905, 0.2612, 0.7026], ["Hf", 0.8509, 0.2019, 0.7482], ["O", 0.1633, 0.8349, 0.9628], ["Al", 0.6466, 0.0332, 0.8689], ["O", 0.6642, 0.4229, 0.7819], ["Hf", 0.6184, 0.1323, 0.6967], ["O", 0.8404, 0.8585, 0.9104], ["O", 0.4799, 0.3479, 0.7235], ["Al", 0.6352, 0.8048, 0.8423], ["N", 0.569, 0.6047, 0.7796], ["Al", 0.3277, 0.8461, 0.684], ["N", 0.3291, 0.6718, 0.6743], ["O", 0.5294, 0.8901, 0.8421], ["O", 0.0217, 0.5401, 0.8032], ["Al", 0.1907, 0.5588, 0.8206], ["O", 0.6777, 0.8658, 0.9608], ["O", 0.8122, 0.5147, 0.8462], ["Al", 0.2237, 0.6966, 0.8855], ["Al", 0.679, 0.6916, 0.8992], ["Al", 0.9365, 0.9404, 0.807], ["N", 0.8384, 0.3709, 0.9091], ["Al", 0.5173, 0.854, 0.9355], ["O", 0.2624, 0.5517, 0.7819], ["Hf", 0.3806, 0.9064, 0.8124], ["O", 0.4151, 0.9704, 0.7149], ["O", 0.0018, 0.4942, 0.666], ["N", 0.8346, 0.1584, 0.9605], ["N", 0.0183, 0.4529, 0.7359], ["O", 0.2576, 0.423, 0.7243], ["Al", 0.2834, 0.1397, 0.7993], ["O", 0.8025, 0.2195, 0.8591], ["Hf", 0.689, 0.3362, 0.8731], ["Hf", 0.6458, 0.834, 0.7619], ["O", 0.4831, 0.9836, 0.663], ["Hf", 0.1816, 0.1852, 0.931], ["O", 0.3535, 0.8375, 0.9101], ["Hf", 0.0095, 0.624, 0.7605], ["O", 0.581, 0.682, 0.7238], ["O", 0.3245, 0.157, 0.9625], ["N", 0.3718, 0.3694, 0.9129], ["Hf", 0.3394, 0.527, 0.9339], ["O", 0.5404, 0.122, 0.8614], ["N", 0.6147, 0.6376, 0.8584], ["O", 0.9944, 0.1698, 0.722], ["O", 0.8504, 0.6227, 0.7325], ["O", 0.6484, 0.0139, 0.9106], ["N", 0.2089, 0.5206, 0.8989], ["O", 0.5254, 0.7001, 0.9152], ["O", 0.1318, 0.763, 0.7235], ["Hf", 0.9688, 0.9984, 0.8753], ["O", 0.7503, 0.2048, 0.7905], ["Hf", 0.9093, 0.5787, 0.9288], ["O", 0.2387, 0.2388, 0.8581], ["Al", 0.5412, 0.3886, 0.934], ["O", 0.1707, 0.8378, 0.6663], ["N", 0.188, 0.0683, 0.7257], ["Hf", 0.8242, 0.9914, 0.6923], ["O", 0.8483, 0.6696, 0.962], ["O", 0.4854, 0.5087, 0.6682], ["N", 0.4991, 0.0046, 0.9598], ["O", 0.0004, 0.5186, 0.9617], ["O", 0.5028, 0.4936, 0.9628], ["Al", 0.152, 0.4208, 0.7558], ["Hf", 0.0113, 0.6869, 0.8368], ["O", 0.6526, 0.295, 0.6676], ["Hf", 0.6892, 0.1893, 0.9386], ["N", 0.6612, 0.8291, 0.6677], ["Al", 0.6123, 0.2401, 0.7741], ["O", 0.0675, 0.3998, 0.8448], ["O", 0.9023, 0.6986, 0.7962], ["O", 0.5287, 0.2324, 0.9113], ["N", 0.0, 0.1611, 0.9071], ["O", 0.3256, 0.3155, 0.7937], ["N", 0.4231, 0.0979, 0.7808], ["N", 0.2248, 0.7267, 0.8427], ["O", 0.9692, 0.0922, 0.8314], ["Al", 0.0226, 0.0443, 0.7465], ["O", 0.8048, 0.1509, 0.6675], ["Hf", 0.6992, 0.5893, 0.8145], ["Hf", 0.63, 0.525, 0.7419], ["O", 0.0327, 0.2782, 0.7796], ["O", 0.9823, 0.8623, 0.8433], ["O", 0.849, 0.6691, 0.6668]]}, "structure_after_r2scan": {"lattice_angstrom": [[9.228, 5.328, 0.0], [-9.228, 5.328, 0.0], [0.0, 0.0, 43.576]], "sites_fractional": [["Si", 0.9957, 0.497, 0.6287], ["Si", 0.164, 0.8335, 0.6277], ["Si", 0.9982, 0.9946, 0.6292], ["Si", 0.1627, 0.3292, 0.6292], ["Si", 0.3301, 0.6651, 0.6308], ["Si", 0.3319, 0.1672, 0.6292], ["Si", 0.4972, 0.499, 0.6303], ["Si", 0.6643, 0.83, 0.6291], ["Si", 0.4961, 0.9957, 0.6256], ["Si", 0.6616, 0.3262, 0.6306], ["Si", 0.8323, 0.664, 0.6297], ["Si", 0.8264, 0.1633, 0.6288], ["C", 0.1647, 0.6655, 0.6152], ["C", 0.3303, 0.9999, 0.6138], ["C", 0.1634, 0.1638, 0.615], ["C", 0.3294, 0.4982, 0.6156], ["C", 0.4961, 0.8281, 0.614], ["C", 0.499, 0.3334, 0.6155], ["C", 0.6653, 0.6634, 0.615], ["C", 0.8325, 0.9989, 0.6151], ["C", 0.6631, 0.1634, 0.6136], ["C", 0.8287, 0.4955, 0.6156], ["C", 0.9977, 0.8304, 0.6141], ["C", 0.9961, 0.3297, 0.6151], ["Si", 0.1669, 0.6665, 0.5714], ["Si", 0.3325, 0.0003, 0.5707], ["Si", 0.1659, 0.1662, 0.5714], ["Si", 0.3327, 0.5002, 0.5717], ["Si", 0.4988, 0.8313, 0.571], ["Si", 0.5003, 0.3339, 0.5718], ["Si", 0.6665, 0.6656, 0.5716], ["Si", 0.8334, 0.9999, 0.5715], ["Si", 0.6664, 0.1665, 0.5708], ["Si", 0.8318, 0.4989, 0.5717], ["Si", 0.9995, 0.8328, 0.571], ["Si", 0.9991, 0.3322, 0.5714], ["C", 0.1667, 0.5, 0.5568], ["C", 0.3333, 0.8333, 0.5568], ["C", 0.1667, 1.0, 0.5568], ["C", 0.3333, 0.3333, 0.5568], ["C", 0.5, 0.6667, 0.5568], ["C", 0.5, 0.1667, 0.5568], ["C", 0.6667, 0.5, 0.5568], ["C", 0.8333, 0.8333, 0.5568], ["C", 0.6667, 1.0, 0.5568], ["C", 0.8333, 0.3333, 0.5568], ["C", 0.0, 0.6667, 0.5568], ["C", 0.0, 0.1667, 0.5568], ["Si", 0.1667, 0.5, 0.5133], ["Si", 0.3333, 0.8333, 0.5133], ["Si", 0.1667, 1.0, 0.5133], ["Si", 0.3333, 0.3333, 0.5133], ["Si", 0.5, 0.6667, 0.5133], ["Si", 0.5, 0.1667, 0.5133], ["Si", 0.6667, 0.5, 0.5133], ["Si", 0.8333, 0.8333, 0.5133], ["Si", 0.6667, 1.0, 0.5133], ["Si", 0.8333, 0.3333, 0.5133], ["Si", 0.0, 0.6667, 0.5133], ["Si", 0.0, 0.1667, 0.5133], ["C", 0.1667, 0.6667, 0.4988], ["C", 0.3333, 0.0, 0.4988], ["C", 0.1667, 0.1667, 0.4988], ["C", 0.3333, 0.5, 0.4988], ["C", 0.5, 0.8333, 0.4988], ["C", 0.5, 0.3333, 0.4988], ["C", 0.6667, 0.6667, 0.4988], ["C", 0.8333, 0.0, 0.4988], ["C", 0.6667, 0.1667, 0.4988], ["C", 0.8333, 0.5, 0.4988], ["C", 0.0, 0.8333, 0.4988], ["C", 0.0, 0.3333, 0.4988], ["Si", 0.1667, 0.6667, 0.4555], ["Si", 0.3333, 0.0, 0.4555], ["Si", 0.1667, 0.1667, 0.4555], ["Si", 0.3333, 0.5, 0.4555], ["Si", 0.5, 0.8333, 0.4555], ["Si", 0.5, 0.3333, 0.4555], ["Si", 0.6667, 0.6667, 0.4555], ["Si", 0.8333, 0.0, 0.4555], ["Si", 0.6667, 0.1667, 0.4555], ["Si", 0.8333, 0.5, 0.4555], ["Si", 0.0, 0.8333, 0.4555], ["Si", 0.0, 0.3333, 0.4555], ["C", 1.0, 0.5, 0.4412], ["C", 0.1667, 0.8333, 0.4412], ["C", 0.0, 0.0, 0.4412], ["C", 0.1667, 0.3333, 0.4412], ["C", 0.3333, 0.6667, 0.4412], ["C", 0.3333, 0.1667, 0.4412], ["C", 0.5, 0.5, 0.4412], ["C", 0.6667, 0.8333, 0.4412], ["C", 0.5, 1.0, 0.4412], ["C", 0.6667, 0.3333, 0.4412], ["C", 0.8333, 0.6667, 0.4412], ["C", 0.8333, 0.1667, 0.4412], ["Si", 1.0, 0.5, 0.3978], ["Si", 0.1667, 0.8333, 0.3978], ["Si", 0.0, 0.0, 0.3978], ["Si", 0.1667, 0.3333, 0.3978], ["Si", 0.3333, 0.6667, 0.3978], ["Si", 0.3333, 0.1667, 0.3978], ["Si", 0.5, 0.5, 0.3978], ["Si", 0.6667, 0.8333, 0.3978], ["Si", 0.5, 1.0, 0.3978], ["Si", 0.6667, 0.3333, 0.3978], ["Si", 0.8333, 0.6667, 0.3978], ["Si", 0.8333, 0.1667, 0.3978], ["C", 0.1667, 0.6667, 0.3833], ["C", 0.3333, 0.0, 0.3833], ["C", 0.1667, 0.1667, 0.3833], ["C", 0.3333, 0.5, 0.3833], ["C", 0.5, 0.8333, 0.3833], ["C", 0.5, 0.3333, 0.3833], ["C", 0.6667, 0.6667, 0.3833], ["C", 0.8333, 0.0, 0.3833], ["C", 0.6667, 0.1667, 0.3833], ["C", 0.8333, 0.5, 0.3833], ["C", 0.0, 0.8333, 0.3833], ["C", 0.0, 0.3333, 0.3833], ["H", 0.1667, 0.6667, 0.3587], ["H", 0.3333, 0.0, 0.3587], ["H", 0.1667, 0.1667, 0.3587], ["H", 0.3333, 0.5, 0.3587], ["H", 0.5, 0.8333, 0.3587], ["H", 0.5, 0.3333, 0.3587], ["H", 0.6667, 0.6667, 0.3587], ["H", 0.8333, 0.0, 0.3587], ["H", 0.6667, 0.1667, 0.3587], ["H", 0.8333, 0.5, 0.3587], ["H", 0.0, 0.8333, 0.3587], ["H", 0.0, 0.3333, 0.3587], ["Si", 0.0013, 0.5021, 0.999], ["Si", 0.1661, 0.8328, 0.0005], ["Si", 0.0018, 0.0032, 0.0001], ["Si", 0.1705, 0.3376, 0.0003], ["Si", 0.3408, 0.6734, 0.0006], ["Si", 0.3333, 0.1651, 0.0008], ["Si", 0.5034, 0.5007, 0.0001], ["Si", 0.6704, 0.839, 0.9992], ["Si", 0.5012, 0.0013, 0.9993], ["Si", 0.6673, 0.3375, 0.0009], ["Si", 0.8372, 0.6682, 0.9987], ["Si", 0.8377, 0.1668, 0.9989], ["C", 0.1694, 0.6675, 0.0138], ["C", 0.334, 0.9998, 0.0146], ["C", 0.1687, 0.1693, 0.0142], ["C", 0.3373, 0.5038, 0.0142], ["C", 0.5049, 0.8379, 0.0147], ["C", 0.4996, 0.3332, 0.0147], ["C", 0.6696, 0.6699, 0.0129], ["C", 0.836, 0.001, 0.0147], ["C", 0.6692, 0.1699, 0.0135], ["C", 0.8351, 0.5018, 0.0144], ["C", 0.0013, 0.8358, 0.014], ["C", 0.0029, 0.336, 0.0135], ["Si", 0.167, 0.6665, 0.0575], ["Si", 0.3335, 0.9998, 0.0578], ["Si", 0.1667, 0.1669, 0.0578], ["Si", 0.334, 0.5007, 0.0577], ["Si", 0.5011, 0.8344, 0.0578], ["Si", 0.4997, 0.333, 0.058], ["Si", 0.6674, 0.6676, 0.0571], ["Si", 0.8335, 0.9998, 0.0577], ["Si", 0.6672, 0.1671, 0.0573], ["Si", 0.8337, 0.5002, 0.0576], ["Si", 0.9998, 0.8337, 0.0575], ["Si", 0.0002, 0.3338, 0.0573], ["C", 0.1667, 0.5, 0.0721], ["C", 0.3333, 0.8333, 0.0721], ["C", 0.1667, 1.0, 0.0721], ["C", 0.3333, 0.3333, 0.0721], ["C", 0.5, 0.6667, 0.0721], ["C", 0.5, 0.1667, 0.0721], ["C", 0.6667, 0.5, 0.0721], ["C", 0.8333, 0.8333, 0.0721], ["C", 0.6667, 1.0, 0.0721], ["C", 0.8333, 0.3333, 0.0721], ["C", 0.0, 0.6667, 0.0721], ["C", 0.0, 0.1667, 0.0721], ["Si", 0.1667, 0.5, 0.1156], ["Si", 0.3333, 0.8333, 0.1156], ["Si", 0.1667, 1.0, 0.1156], ["Si", 0.3333, 0.3333, 0.1156], ["Si", 0.5, 0.6667, 0.1156], ["Si", 0.5, 0.1667, 0.1156], ["Si", 0.6667, 0.5, 0.1156], ["Si", 0.8333, 0.8333, 0.1156], ["Si", 0.6667, 1.0, 0.1156], ["Si", 0.8333, 0.3333, 0.1156], ["Si", 0.0, 0.6667, 0.1156], ["Si", 0.0, 0.1667, 0.1156], ["C", 0.1667, 0.6667, 0.13], ["C", 0.3333, 0.0, 0.13], ["C", 0.1667, 0.1667, 0.13], ["C", 0.3333, 0.5, 0.13], ["C", 0.5, 0.8333, 0.13], ["C", 0.5, 0.3333, 0.13], ["C", 0.6667, 0.6667, 0.13], ["C", 0.8333, 0.0, 0.13], ["C", 0.6667, 0.1667, 0.13], ["C", 0.8333, 0.5, 0.13], ["C", 0.0, 0.8333, 0.13], ["C", 0.0, 0.3333, 0.13], ["Si", 0.1667, 0.6667, 0.1734], ["Si", 0.3333, 0.0, 0.1734], ["Si", 0.1667, 0.1667, 0.1734], ["Si", 0.3333, 0.5, 0.1734], ["Si", 0.5, 0.8333, 0.1734], ["Si", 0.5, 0.3333, 0.1734], ["Si", 0.6667, 0.6667, 0.1734], ["Si", 0.8333, 0.0, 0.1734], ["Si", 0.6667, 0.1667, 0.1734], ["Si", 0.8333, 0.5, 0.1734], ["Si", 0.0, 0.8333, 0.1734], ["Si", 0.0, 0.3333, 0.1734], ["C", 1.0, 0.5, 0.1877], ["C", 0.1667, 0.8333, 0.1877], ["C", 0.0, 0.0, 0.1877], ["C", 0.1667, 0.3333, 0.1877], ["C", 0.3333, 0.6667, 0.1877], ["C", 0.3333, 0.1667, 0.1877], ["C", 0.5, 0.5, 0.1877], ["C", 0.6667, 0.8333, 0.1877], ["C", 0.5, 1.0, 0.1877], ["C", 0.6667, 0.3333, 0.1877], ["C", 0.8333, 0.6667, 0.1877], ["C", 0.8333, 0.1667, 0.1877], ["Si", 1.0, 0.5, 0.2311], ["Si", 0.1667, 0.8333, 0.2311], ["Si", 0.0, 0.0, 0.2311], ["Si", 0.1667, 0.3333, 0.2311], ["Si", 0.3333, 0.6667, 0.2311], ["Si", 0.3333, 0.1667, 0.2311], ["Si", 0.5, 0.5, 0.2311], ["Si", 0.6667, 0.8333, 0.2311], ["Si", 0.5, 1.0, 0.2311], ["Si", 0.6667, 0.3333, 0.2311], ["Si", 0.8333, 0.6667, 0.2311], ["Si", 0.8333, 0.1667, 0.2311], ["C", 0.1667, 0.6667, 0.2456], ["C", 0.3333, 0.0, 0.2456], ["C", 0.1667, 0.1667, 0.2456], ["C", 0.3333, 0.5, 0.2456], ["C", 0.5, 0.8333, 0.2456], ["C", 0.5, 0.3333, 0.2456], ["C", 0.6667, 0.6667, 0.2456], ["C", 0.8333, 0.0, 0.2456], ["C", 0.6667, 0.1667, 0.2456], ["C", 0.8333, 0.5, 0.2456], ["C", 0.0, 0.8333, 0.2456], ["C", 0.0, 0.3333, 0.2456], ["H", 0.1667, 0.6667, 0.2702], ["H", 0.3333, 0.0, 0.2702], ["H", 0.1667, 0.1667, 0.2702], ["H", 0.3333, 0.5, 0.2702], ["H", 0.5, 0.8333, 0.2702], ["H", 0.5, 0.3333, 0.2702], ["H", 0.6667, 0.6667, 0.2702], ["H", 0.8333, 0.0, 0.2702], ["H", 0.6667, 0.1667, 0.2702], ["H", 0.8333, 0.5, 0.2702], ["H", 0.0, 0.8333, 0.2702], ["H", 0.0, 0.3333, 0.2702], ["Al", 0.5139, 0.6699, 0.6862], ["Hf", 0.1389, 0.4797, 0.6938], ["Hf", 0.0003, 0.3325, 0.8881], ["O", 0.8838, 0.8835, 0.7244], ["Al", 0.8453, 0.9979, 0.9391], ["O", 0.6849, 0.2534, 0.7361], ["Hf", 0.9119, 0.2002, 0.8175], ["Hf", 0.3107, 0.9661, 0.9351], ["Al", 0.3854, 0.4896, 0.7938], ["O", 0.207, 0.8016, 0.7804], ["O", 0.0031, 0.0186, 0.9619], ["O", 0.0971, 0.0052, 0.7833], ["O", 0.1616, 0.3298, 0.6677], ["O", 0.8525, 0.0167, 0.7718], ["O", 0.0419, 0.6556, 0.8916], ["N", 0.1942, 0.0256, 0.9043], ["Hf", 0.9878, 0.802, 0.6986], ["O", 0.7623, 0.944, 0.8648], ["O", 0.6561, 0.3394, 0.9623], ["O", 0.367, 0.6863, 0.9628], ["O", 0.6923, 0.5237, 0.9115], ["O", 0.9931, 0.9788, 0.6672], ["O", 0.3285, 0.1743, 0.6663], ["N", 0.696, 0.0154, 0.7235], ["Hf", 0.2787, 0.9633, 0.7472], ["O", 0.3442, 0.5295, 0.8314], ["Hf", 0.3884, 0.4386, 0.8665], ["O", 0.2797, 0.0199, 0.8318], ["Hf", 0.3518, 0.1374, 0.8703], ["O", 0.7473, 0.8118, 0.8094], ["O", 0.5142, 0.3455, 0.8555], ["O", 0.5042, 0.8591, 0.7812], ["O", 0.1876, 0.3457, 0.9622], ["Hf", 0.2806, 0.2528, 0.7027], ["Hf", 0.8483, 0.1996, 0.7481], ["O", 0.1644, 0.832, 0.9627], ["Al", 0.6442, 0.0226, 0.8689], ["O", 0.6653, 0.4193, 0.782], ["Hf", 0.6163, 0.1337, 0.6966], ["O", 0.8356, 0.8506, 0.9108], ["O", 0.4718, 0.3408, 0.7235], ["Al", 0.6386, 0.7996, 0.8417], ["N", 0.5695, 0.5993, 0.7797], ["Al", 0.3257, 0.8463, 0.6846], ["N", 0.3305, 0.6726, 0.6743], ["O", 0.5288, 0.8803, 0.8417], ["O", 0.0229, 0.5418, 0.8023], ["Al", 0.1837, 0.5416, 0.8197], ["O", 0.6756, 0.8597, 0.9609], ["O", 0.8064, 0.4987, 0.8452], ["Al", 0.2256, 0.684, 0.8852], ["Al", 0.6761, 0.6828, 0.8995], ["Al", 0.9475, 0.9023, 0.81], ["N", 0.8344, 0.3589, 0.9082], ["Al", 0.515, 0.8448, 0.9359], ["O", 0.262, 0.5453, 0.7814], ["Hf", 0.3793, 0.8975, 0.8122], ["O", 0.4138, 0.9733, 0.715], ["O", 0.0045, 0.4939, 0.6659], ["N", 0.8343, 0.1527, 0.9602], ["N", 0.02, 0.4525, 0.7356], ["O", 0.2575, 0.4211, 0.724], ["Al", 0.2805, 0.1325, 0.7999], ["O", 0.7995, 0.2057, 0.8582], ["Hf", 0.6853, 0.323, 0.8723], ["Hf", 0.6496, 0.8315, 0.7619], ["O", 0.4816, 0.9829, 0.6632], ["Hf", 0.1783, 0.1774, 0.9316], ["O", 0.3498, 0.8257, 0.9102], ["Hf", 0.0132, 0.621, 0.7597], ["O", 0.5792, 0.6761, 0.724], ["O", 0.3243, 0.1517, 0.9623], ["N", 0.3687, 0.3602, 0.913], ["Hf", 0.336, 0.5184, 0.9336], ["O", 0.5355, 0.1096, 0.8612], ["N", 0.6149, 0.6307, 0.8581], ["O", 0.9974, 0.1703, 0.7225], ["O", 0.8517, 0.6238, 0.7336], ["O", 0.6456, 0.0046, 0.9106], ["N", 0.2108, 0.5061, 0.8966], ["O", 0.5228, 0.6915, 0.9151], ["O", 0.1346, 0.7619, 0.7227], ["Hf", 0.971, 0.9888, 0.8762], ["O", 0.7483, 0.1972, 0.7907], ["Hf", 0.904, 0.5658, 0.9288], ["O", 0.2388, 0.2321, 0.8574], ["Al", 0.5372, 0.379, 0.934], ["O", 0.171, 0.8392, 0.6662], ["N", 0.1777, 0.0567, 0.7251], ["Hf", 0.8221, 0.9909, 0.6917], ["O", 0.8478, 0.6629, 0.9618], ["O", 0.487, 0.5096, 0.6678], ["N", 0.4969, 0.9966, 0.9596], ["O", 0.9981, 0.51, 0.9615], ["O", 0.5001, 0.4863, 0.9625], ["Al", 0.1505, 0.415, 0.7555], ["Hf", 0.0103, 0.668, 0.8385], ["O", 0.6528, 0.297, 0.6674], ["Hf", 0.6879, 0.1809, 0.9386], ["N", 0.6607, 0.8277, 0.6678], ["Al", 0.6128, 0.2351, 0.7748], ["O", 0.0561, 0.3774, 0.8418], ["O", 0.9086, 0.7072, 0.7985], ["O", 0.5232, 0.2204, 0.9114], ["N", 0.998, 0.1535, 0.9068], ["O", 0.3233, 0.307, 0.7924], ["N", 0.4222, 0.0932, 0.7813], ["N", 0.2251, 0.7128, 0.8425], ["O", 0.9791, 0.0662, 0.8311], ["Al", 0.0164, 0.04, 0.7475], ["O", 0.8058, 0.1518, 0.6672], ["Hf", 0.6982, 0.582, 0.815], ["Hf", 0.6269, 0.5171, 0.7417], ["O", 0.0329, 0.2779, 0.7802], ["O", 0.9824, 0.8401, 0.8477], ["O", 0.8529, 0.6743, 0.6671]]}, "definitions": "The barrier for holes is the channel's valence edge less the insulator's, and that for electrons is the insulator's conduction edge less the channel's. By our own rule, the glass's valence edge passes over one filled level for every 20 anions, which in oxides usually puts it 0.2 to 0.7 eV under the highest, and with nitrogen can put it further. Its conduction edge passes over up to as many empty levels that are spread over fewer than ten atoms.", "run_times": ["r²SCAN and HSE06 on the channel's crystal (8 atoms): 8 s on 16 vCPUs (Intel Xeon).", "melt, quench and vibrations of the glass with PET-MAD, 6 runs (111 atoms): 2,793 to 2,860 s each on 4 vCPUs (AMD EPYC).", "r²SCAN relaxation of the glass in the DFT code, 6 runs (111 atoms): 184 to 657 s each on 16 vCPUs (Intel Xeon).", "levels of the glass in the DFT code, once with HSE06 and twice with dielectric-dependent PBE0, 6 runs (111 atoms): 548 to 743 s each on 16 vCPUs (Intel Xeon).", "melt and quench of the insulator on the channel with PET-MAD, 10 runs (284 atoms): 650 to 2,319 s each on 16 vCPUs (AMD EPYC, Intel Xeon).", "r²SCAN relaxation of the stack in the DFT code, 10 runs (380 atoms): 240 to 732 s each on 16 vCPUs (Intel Xeon)."]}